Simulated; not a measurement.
{"formula": "C2H12FeN10O6", "space_group": "P-1", "property": "band gap", "method": {"name": "HSE06, without phonons or spin–orbit coupling", "program": "dft", "known_error": "In our tests HSE06 and r²SCAN disagreed on which magnets are half-metals, as on Co₂MnSi and Co₂FeSi, and we have no test of one spin's gap against measurement."}, "notes": ["HSE06 exaggerates a metal's splitting of the spins, and can make a half-metal of one that really has no such gap, or no moments.", "The calculation keeps the crystal's symmetry, so it could miss a gap that needs orbitals or charges to order, or atoms to pair.", "The remaining notes are on the crystal's structure and ground state.", "Without a U, r²SCAN+rVV10 can turn an insulating salt or complex with moments into a metal.", "r²SCAN+rVV10 can give a metal moments that are too large, or that the real one lacks, and can choose the wrong order."], "caution": "The crystal's structure or ground state is in some doubt; see the notes after the results.", "structure": {"cell": {"a": 6.11, "b": 6.64, "c": 7.567, "alpha": 77.64, "beta": 74.96, "gamma": 70.91}, "sites": [["Fe", "1a", 0, 0, 0], ["C", "2i", 0.2005, 0.1251, 0.5663], ["O", "2i", 0.1347, 0.2165, 0.0542], ["O", "2i", 0.3385, 0.8004, 0.9285], ["O", "2i", 0.3608, 0.4538, 0.7996], ["N", "2i", 0.0246, 0.1499, 0.719], ["N", "2i", 0.1141, 0.6814, 0.5228], ["N", "2i", 0.1147, 0.2295, 0.4148], ["N", "2i", 0.1688, 0.728, 0.3431], ["N", "2i", 0.4266, 0.0092, 0.579], ["H", "2i", 0.1574, 0.22, 0.1781], ["H", "2i", 0.2239, 0.305, 0.9584], ["H", "2i", 0.2903, 0.5208, 0.69], ["H", "2i", 0.341, 0.6629, 0.8933], ["H", "2i", 0.4173, 0.8715, 0.812], ["H", "2i", 0.4702, 0.6226, 0.2422]], "relaxed_in": "r²SCAN+rVV10", "starting_structure": "a measured one from the Crystallography Open Database"}, "values": {"band_gap_eV": 0.0, "gap_of_one_spin_eV": 2.98}, "ground_state": {"method": "r²SCAN+rVV10", "program": "dft", "energy_above_hull_meV_per_atom": 223, "band_gap_eV": 0.0, "magnetic_order": "ferromagnetic", "kind_of_order_is_decided_in_this_method": false}, "notes_on_the_results": {"notes": ["The bands touch, cross or nearly do, so any gap is under 0.05 eV.", "The band edges aren't followed once the gap has closed, so how far the bands overlap or have crossed is unknown.", "It is a half-metal in HSE06: the majority spin has a gap of 2.98 eV, with the Fermi level about 2.4 eV above the gap's lower edge.", "In r²SCAN+rVV10 it is a half-metal too.", "The remaining notes are on the crystal's structure and ground state.", "Its volume ends 9% smaller than in the measured structure from which it began. The calculation leaves out thermal and zero-point expansion.", "The magnetic order is undecided, since the lowest states are too close to rank with confidence."]}, "run_times": {"this_property": ["HSE06 single point with band energies (31 atoms, 60 k-points, bands at 9 k-points, spin-polarised): 96 s on 16 vCPUs (AMD EPYC).", "PBEsol+U single point, 2 runs (31 atoms, 12 k-points, spin-polarised): 11 to 13 s each on 4 vCPUs (AMD EPYC).", "PBEsol+U search for the lowest filling of the orbitals (31 atoms, 12 k-points, spin-polarised, light settings): 14 s on 4 vCPUs (AMD EPYC).", "HSE06 single point with band energies (31 atoms, 60 k-points, bands at 9 k-points, spin-polarised): 32 min on 16 vCPUs (AMD EPYC).", "Together these used 9.0 vCPU-hours."]}}